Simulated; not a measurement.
{"formula": "C6H16F4N2Si", "space_group": "P2_1", "property": "band gap", "method": {"name": "HSE06, without phonons or spin–orbit coupling, but for the values that name the coupling", "program": "dft", "known_error": "In our tests on crystals of molecules or rare-gas atoms, HSE06's gap was 2 to 4.6 eV narrower than our G₀W₀'s and 3.8 narrower than one measured band gap, though 0.3 above one edge of absorption."}, "notes": ["HSE06's band edges were sought on its k-mesh, at points where the ground state's bands lie at or near their edges, and where its own levels pointed to a narrower gap. So a place that symmetry doesn't fix is usually taken from those bands, and is only rough.", "Coordinates of k are in the reciprocal axes of the conventional cell."], "values": {"band_gap_eV": 8.25, "gap_type": "indirect", "valence_top_at": "zone-boundary point k = (0, 0, 0.5)", "conduction_bottom_at": "Γ", "least_direct_gap_eV": 8.41, "least_direct_gap_at": "near k = (0.04, 0, −0.07)", "band_gap_with_spin_orbit_eV": 8.25}, "structure": {"cell": {"a": 6.218, "b": 10.468, "c": 7.549, "beta": 112.62}, "sites": [["N", "2a", 0.1997, 0, 0.1039], ["N", "2a", 0.2629, 0.1415, 0.4304], ["H", "2a", 0.0212, 0.3791, 0.8157], ["H", "2a", 0.0271, 0.0127, 0.4795], ["H", "2a", 0.0432, 0.0895, 0.8343], ["H", "2a", 0.0357, 0.2986, 0.3251], ["H", "2a", 0.0877, 0.6003, 0.7344], ["H", "2a", 0.1094, 0.4531, 0.1307], ["H", "2a", 0.1202, 0.6011, 0.0195], ["H", "2a", 0.0923, 0.2562, 0.5659], ["H", "2a", 0.2068, 0.8165, 0.9905], ["H", "2a", 0.2728, 0.8863, 0.3495], ["H", "2a", 0.31, 0.3365, 0.5079], ["H", "2a", 0.3578, 0.9359, 0.9164], ["H", "2a", 0.3582, 0.1155, 0.7288], ["H", "2a", 0.4097, 0.657, 0.3419], ["H", "2a", 0.4822, 0.8732, 0.1518], ["H", "2a", 0.4756, -0.0004, 0.618], ["Si", "2a", 0.415, 0.1489, 0.2334], ["C", "2a", 0.0112, 0.5385, 0.0642], ["C", "2a", 0.0661, 0.0492, 0.3596], ["C", "2a", 0.1274, 0.9426, 0.2531], ["C", "2a", 0.1697, 0.2669, 0.4588], ["C", "2a", 0.3201, 0.8997, 0.0363], ["C", "2a", 0.4329, 0.0999, 0.6213], ["F", "2a", 0.2026, 0.2479, 0.1082], ["F", "2a", 0.4036, 0.5369, 0.6372], ["F", "2a", 0.4158, 0.766, 0.6409], ["F", "2a", 0.478, 0.6449, 0.9358]], "relaxed_in": "r²SCAN+rVV10", "starting_structure": "a measured one from the Crystallography Open Database"}, "ground_state": {"method": "r²SCAN+rVV10", "program": "dft", "energy_above_hull_meV_per_atom": 116, "band_gap_eV": 7.13, "magnetic_order": "none"}, "notes_on_the_results": {"notes": ["Spin–orbit coupling doesn't change the gap in r²SCAN on this structure, and so is taken not to change HSE06's.", "The remaining notes are on the crystal's structure and ground state.", "Its volume ends 5% smaller than in the measured structure from which it began. The calculation leaves out thermal and zero-point expansion."]}, "run_times": {"this_property": ["HSE06 single point with band energies (58 atoms, 12 k-points, bands at 7 k-points): 23 s on 16 vCPUs (AMD EPYC).", "r²SCAN single point, 2 runs (58 atoms): 7 s (24 k-points) and 16 s (90 k-points) on 16 vCPUs (AMD EPYC).", "r²SCAN single point with band energies, 3 runs (58 atoms, 24 k-points): from 10 s (bands at 11 k-points) to 41 s (bands at 73 k-points) on 16 vCPUs, summing to 66 s.", "r²SCAN+SOC single point with band energies (58 atoms, 24 k-points, with a search for the band edges over many further k-points): 94 s on 16 vCPUs (AMD EPYC).", "Together these used 55 vCPU-minutes.", "Of these, the runs added for a study of the band edges with spin–orbit coupling (methods run: r²SCAN, r²SCAN+SOC) used 49 vCPU-minutes.", "A calculation may also rest on runs that weren't added for it."]}}